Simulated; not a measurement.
{"formula": "Tl2WCl8", "space_group": "C2/m", "property": "band gap", "method": {"name": "HSE06, without phonons or spin–orbit coupling, but for the values that name the coupling", "program": "dft", "known_error": "We have no test on such crystals, and in our tests on other compounds of early transition metals HSE06 was usually wider than the measured gap, mostly an edge of absorption, by 0.4 to 1.0 eV."}, "notes": ["The change that spin–orbit coupling makes to the gap is from HSE06 made self-consistent with it.", "In our tests on five halides of Tl or Pb, HSE06's gap with the coupling was 0.4 to 1.0 eV narrower than the measured one.", "Coordinates of k are in the reciprocal axes of the conventional cell.", "The remaining notes are on the crystal's structure and ground state.", "The ground state's two gaps alone don't show whether spin–orbit coupling has inverted the bands."], "caution": "Some of these results are doubtful; see the notes after them.", "values": {"band_gap_eV": 0.39, "gap_type": "indirect, but nearly direct", "valence_top_at": "zone-boundary point k = (0, 0, 0.5)", "conduction_bottom_at": "Γ", "least_direct_gap_eV": 0.42, "least_direct_gap_at": "zone-boundary point k = (0, 0, 0.5)", "band_gap_with_spin_orbit_eV": 0.33, "least_direct_gap_with_spin_orbit_eV": 0.35}, "structure": {"cell": {"a": 11.86, "b": 9.603, "c": 6.004, "beta": 99.8}, "sites": [["Tl", "4i", 0.3672, 0, 0.2028], ["W", "2a", 0, 0, 0], ["Cl", "4i", 0.1114, 0, 0.3506], ["Cl", "4i", 0.3917, 0, 0.7139], ["Cl", "8j", 0.1176, 0.1674, 0.8868]], "relaxed_in": "r²SCAN+rVV10", "starting_structure": "a calculated one from the Alexandria database"}, "ground_state": {"method": "r²SCAN+rVV10", "program": "dft", "energy_above_hull_meV_per_atom": 93, "band_gap_eV": 0.09, "band_gap_with_spin_orbit_eV": 0.06, "magnetic_order": "none"}, "notes_on_the_results": {"notes": ["In so narrow a gap the coupling may have inverted the bands, which this calculation doesn't check."]}, "run_times": {"this_property": ["HSE06 single point with band energies, 6 runs (11 atoms): from 8 s (12 k-points, bands at 4 k-points) to 14 s (54 k-points, bands at 5 k-points) on 16 vCPUs (AMD EPYC), summing to 65 s.", "HSE06 single point, 3 runs (11 atoms): from 6 s (12 k-points) to 9 s (54 k-points) on 16 vCPUs (AMD EPYC), summing to 22 s.", "HSE06+SOC single point with band energies, 3 runs (11 atoms, 30 k-points): from 83 s (bands at 5 k-points) to 2.2 min (bands at 1 k-point) on 16 vCPUs, summing to 5.0 min.", "Together these used 1.7 vCPU-hours."]}}